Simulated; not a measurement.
{"formula": "C12H11NO3", "space_group": "Pc", "property": "effective masses", "method": {"name": "r²SCAN+rVV10 without spin–orbit coupling or phonons, as the bare bands' conductivity masses, averaged over each edge's carriers at 300 K", "program": "The DFT code and BoltzTraP2 26.3.1"}, "notes": ["A carrier's mass is the harmonic mean over directions.", "The distance to the next band is the least at one k-point, among the states within 0.1 eV of the edge.", "Values are capped at 50 mₑ. A heavier mass is only rough, and the interpolation's noise can make it far too light.", "Coordinates of k are in the reciprocal axes of the conventional cell.", "The remaining notes are on the crystal's structure and ground state.", "In a crystal of molecules, the gap in r²SCAN+rVV10 was typically 35 to 45% narrower than by G₀W₀ in our tests."], "structure": {"cell": {"a": 4.988, "b": 10.018, "c": 10.118, "beta": 98.46}, "sites": [["C", "2a", 0, -0.0036, 0], ["C", "2a", 0.0613, 0.08, 0.1102], ["C", "2a", 0.0594, 0.4008, 0.6595], ["C", "2a", 0.4799, 0.3266, 0.0522], ["C", "2a", 0.5986, 0.1255, 0.9262], ["C", "2a", 0.6285, 0.3143, 0.4751], ["C", "2a", 0.6605, 0.2104, 0.0358], ["C", "2a", 0.6699, 0.261, 0.6043], ["C", "2a", 0.7666, 0.0187, 0.9087], ["C", "2a", 0.808, 0.4125, 0.4443], ["C", "2a", 0.8914, 0.1863, 0.1284], ["C", "2a", 0.8858, 0.3045, 0.6961], ["H", "2a", 0.1329, 0.0859, 0.4841], ["H", "2a", 0.149, 0.4743, 0.0056], ["H", "2a", 0.2425, 0.0633, 0.1819], ["H", "2a", 0.2336, 0.439, 0.7245], ["H", "2a", 0.4452, 0.3099, 0.2948], ["H", "2a", 0.4166, 0.1449, 0.8562], ["H", "2a", 0.5334, 0.1843, 0.6302], ["H", "2a", 0.7175, 0.0474, 0.3238], ["H", "2a", 0.7883, 0.4597, 0.3472], ["H", "2a", 0.9234, 0.264, 0.7963], ["H", "2a", 0.9389, 0.2525, 0.2136], ["O", "2a", 0.3255, 0.3672, 0.9503], ["O", "2a", 0.424, 0.2714, 0.3856], ["O", "2a", 0.4915, 0.3801, 0.1662], ["N", "2a", 0.0136, 0.4512, 0.5358]], "relaxed_in": "r²SCAN+rVV10", "starting_structure": "a measured one from the Crystallography Open Database"}, "values": {"electron_mass_mₑ": 4.5, "electron_masses_by_direction_mₑ": {"along a": 1.8, "along b": 18, "normal to the ab plane": 25}, "electron_density_of_states_mass_mₑ": 5.4, "effective_density_of_conduction_states_at_300_K_per_cm3": 3.2e+20, "conduction_bottom_at": "Γ", "distance_to_the_next_conduction_band_eV": 0.0, "hole_mass_mₑ": 4.7, "hole_masses_by_direction_mₑ": {"along a": 2.0, "along b": 7.3, "normal to the ab plane": "over 50"}, "hole_density_of_states_mass_mₑ": 8.0, "effective_density_of_valence_states_at_300_K_per_cm3": 5.7e+20, "valence_top_at": "zone-boundary point k = (0.5, 0, 0)", "distance_to_the_next_valence_band_eV": 0.0}, "ground_state": {"method": "r²SCAN+rVV10", "program": "dft", "energy_above_hull_meV_per_atom": 183, "magnetic_order": "none"}, "notes_on_the_results": {"notes": ["Holes, whose edge lies at the zone-boundary point k = (0.5, 0, 0): 2.04 mₑ along a, 7.28 along b and 150 normal to the ab plane, with a harmonic mean of 4.73. Their density-of-states mass, with all bands and valleys, is 8.04 mₑ. Two bands meet at the edge, to within 5 meV."], "on_the_method": {"known_error": "We have no test on crystals of molecules or on bands as narrow as its electrons' and holes', whose masses depend strongly on the functional, and whose real carriers often hop as small polarons."}}, "run_times": {"this_property": ["r²SCAN+rVV10 single point with band energies, 6 runs (54 atoms, 20 k-points): from 5 s (bands at 1 k-point) to 71 s (bands at 320 k-points) on 16 vCPUs, summing to 3.3 min.", "BoltzTraP2, band interpolation and Boltzmann transport (54 atoms, 8 bands, 428 irreducible k-points): 5 s on 4 vCPUs (AMD EPYC).", "Together these used 53 vCPU-minutes."]}}